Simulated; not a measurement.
{"property": "adsorption energy", "adsorbate": "BuPO3H2", "adsorbate_name": "butylphosphonic acid", "adsorbate_formula": "C4H11O3P", "surface": "bare Mo(110)", "series": ["Adsorption of butyl compounds, BuX, on bare Mo(110), changing the head group X", "Adsorption of BuPO3H2 on the close-packed faces of bare metals, changing the metal", "Adsorption of BuPO3H2 on the metals, nitrides and oxides that meet in selective deposition, changing the surface"], "definition": "The energy of the slab with one adsorbate, less those of the relaxed clean slab and the free adsorbate, so that a negative one means binding. It has no zero-point, thermal or spin–orbit term.", "method": "Plane-wave PAW DFT, with a dipole correction and Gaussian smearing of 0.2 eV, extrapolated to none. r²SCAN+rVV10 relaxed the slabs at a cutoff of 570 eV with a shifted 2×2 mesh, and their energies are single points with a shifted 3×3 mesh. rev-vdW-DF2 and vdW-DF2 each relaxed the lowest structure and its references again, with no search of its own (so a looser form may be lower in it) and with the slab scaled to its own lattice, at 510 eV (570 for vdW-DF2). The free adsorbate is in a box, at Γ with 0.01 eV of smearing, relaxed from a conformer that the learned potential OrbMol chose. The DFT code's cutoffs are the middle of a smooth edge, and its single points have its search for lower electronic states. The slab's runs have no spin.", "slab": "The slab was cut from the bulk crystal, with 4 atomic layers. The lowest 2 are held at the bulk's places. Its pattern was then repeated in a wider cell. Its cell has 88 Mo, and one adsorbate on one side, which is 0.65 per nm².", "search": "The learned potential PET-MAD with D3 and another learned potential proposed poses from 240 starts and 48 further moves. DFT took a few steps in 10 trials, and went on to relax 4. The search was for the whole molecule, and didn't look for its reactions, whose products may lie much lower. Starts were put in contact, so a barrier may lie between the gas and a structure here.", "known_errors": "Against 16 measured energies of NH₃ and small organic molecules on Cu, Ag, Au and Pt, r²SCAN+rVV10 failed our check. It missed them by 0.22 eV on average (31% of their mean), always binding too strongly, and changes between like cases by 0.22 eV (42%). The other methods' errors in the energies were 11% in rev-vdW-DF2, 34% in vdW-DF2 and 55% in RPBE (4 cases). None of those adsorbates had P. Against the RPA on its own structures, on Cu, Ru, Mo and TiN, r²SCAN+rVV10 bound molecules more strongly by 0.42 eV on average (44%, in 38 cases), and atoms and radicals by 0.45 eV (12%, in 17). rev-vdW-DF2 did so by 21% and 13%. In 70 random cases, two searches that were at least as thorough as this one differed by over 0.05 eV in five (by up to 1.2 eV, or about 50%), and in a sixth only one of them found a minimum with the molecule whole. So a lower structure is missed in a few per cent or more. In 25 cases, 1.3 to 2 times the area moved the energy by 0.02 eV on average (1%), and 0.19 at most. On ten metallic faces two more held layers moved CO's and O's energies by 0.06 eV on average (2%), and by 0.13 at most.", "adsorption_energy_eV": {"r²SCAN+rVV10": -2.05, "rev-vdW-DF2": -1.79, "vdW-DF2": -1.3}, "agreement": "The 3 functionals agree on the sign. They span 0.75 eV, or 37% of r²SCAN+rVV10's value.", "log10_of_the_desorption_rate_per_s": {"about": "Only an estimate, which takes the binding energy for the barrier. Its prefactor of 1e16 per second is assumed, and could be off by two or three powers of ten. Each 0.1 eV of error in the energy is about another, and r²SCAN+rVV10 mostly binds too strongly, so the true rate is probably higher, and may lie outside the range. A reaction may come first.", "150 °C": {"r²SCAN+rVV10": -8, "range_over_the_functionals": [-8, 1]}, "300 °C": {"r²SCAN+rVV10": -2, "range_over_the_functionals": [-2, 5]}}, "in_r²SCAN+rVV10": {"geometry": {"about": "A bond here is a distance within 0.4 Å of the sum of two covalent radii, or 0.3 Å with H.", "binding": "1 of its O is bonded to 2 Mo of the surface.", "bonds_to_the_surface": {"adsorbate O (which had bonds to 1 P) to surface Mo": {"ang": [2.25, 2.25], "bond_index_ICOBI": [0.24, 0.23]}}, "height_of_its_lowest_O_over_the_outermost_Mo_ang": 1.82, "its_most_changed_bonds_free_and_adsorbed_ang": {"P–O": [[1.468, 1.529], [1.601, 1.561], [1.604, 1.564]], "O–H": [[0.964, 1.0], [0.963, 0.992]], "P–C": [[1.787, 1.774]]}, "largest_move_in_the_slab_but_for_H_ang": {"Mo": 0.1}, "shortest_distance_to_its_periodic_images_ang": 5.73}, "parts_of_the_energy_eV": {"straining_the_slab": 0.11, "straining_the_adsorbate": 0.37, "between_its_periodic_images_without_the_slab": 0.0, "joining_the_two_in_those_shapes": -2.53}, "rVV10's_term_within_the_whole_eV": -0.63, "bader_charges_e": {"net_on_the_adsorbate's_atoms": -0.16, "at_its_closest_bonds_before_and_after": {"adsorbate O (which had bonds to 1 P)": [-1.54, -1.54], "surface Mo": [-0.06, 0.12]}}, "dipole_of_the_free_adsorbate_debye": 1.45, "work_function_clean_and_covered_eV": [4.75, 3.92], "d_band_centre_of_the_clean_site_from_the_fermi_level_eV": {"Mo": -0.2}, "other_relaxed_structures": [{"binding": "1 of its O is bonded to 3 Mo of the surface, in a hollow with no atom of the next layer beneath it.", "closest_bonds": ["adsorbate O (which had bonds to 1 P) to surface Mo, 2.23 Å", "adsorbate O (which had bonds to 1 P) to surface Mo, 2.42 Å"], "energy_from_the_same_zero_eV": -2.03}, {"binding": "1 of its O is bonded to 3 Mo of the surface, in a hollow with no atom of the next layer beneath it.", "closest_bonds": ["adsorbate O (which had bonds to 1 P) to surface Mo, 2.20 Å", "adsorbate O (which had bonds to 1 P) to surface Mo, 2.39 Å"], "energy_from_the_same_zero_eV": -2.0}], "structure": {"about": "In Å, from the slab's nearest atom, with z along the outward normal.", "cell_ang": [[12.963, 0.0, 0.0], [-6.1, 11.862, 0.0], [0.0, 0.0, 31.0]], "adsorbate": ["C 4.50 1.05 3.63", "C 3.04 0.68 3.47", "C 2.15 1.41 4.48", "C 0.68 0.98 4.46", "P -0.26 1.66 3.12", "O 0.37 1.35 1.76", "O -1.70 1.07 3.24", "O -0.27 3.21 3.35", "H 4.66 2.12 3.46", "H 4.87 0.80 4.62", "H 5.12 0.51 2.90", "H 2.90 -0.40 3.57", "H 2.71 0.94 2.45", "H 2.54 1.21 5.49", "H 2.23 2.49 4.33", "H 0.58 -0.10 4.39", "H 0.16 1.29 5.37", "H -2.15 0.90 2.37", "H -0.42 3.73 2.53"], "nearest_atoms_of_the_slab": ["Mo 0.00 0.00 0.00", "Mo 0.51 2.72 -0.02", "Mo 2.79 0.54 -0.10", "Mo -2.28 2.19 -0.11", "Mo -2.61 -0.51 -0.07", "Mo 5.43 1.10 -0.06", "Mo -1.83 4.87 -0.06", "Mo 0.83 5.38 -0.05", "Mo 3.14 3.27 -0.08", "Mo 5.04 -1.63 -0.07", "Mo -4.89 1.62 -0.06"]}}, "as_the_other_functionals_relaxed_it": {"rev-vdW-DF2": {"lattice_longer_by_percent": 0.1, "bond_from_its_O_to_Mo_ang": 2.25}, "vdW-DF2": {"lattice_longer_by_percent": 2.7, "bond_from_its_O_to_Mo_ang": 2.37}}, "orbital_levels_from_the_vacuum_eV": {"about": "An empty level within 1.2 eV of the vacuum is left out.", "r²SCAN+rVV10": {"free_adsorbate": {"highest_filled": -7.17}}}, "runs_below": "They are those on the slab with its adsorbate, and any that ran out of memory. The references' had like inputs, and are left out with their warnings. The first steps were stopped after six on purpose, which the DFT code can call a failure.", "run_times": ["relaxations with a learned potential, and not DFT (107 atoms): 29 s on one shared H100.", "search for poses with the learned potential PET-MAD-S 1.6.0 and D3 (107 atoms): 1,241 s on 16 vCPUs (AMD EPYC).", "run in the DFT code that needed more memory, 8 runs: 142 to 728 s each on 8 vCPUs (AMD EPYC).", "r²SCAN+rVV10 first steps from several poses in the DFT code, 3 runs (107 atoms): 577 to 1,435 s each on 16 vCPUs (AMD EPYC).", "r²SCAN+rVV10 relaxation, 4 runs (107 atoms): 967 to 1,531 s each on 16 vCPUs (AMD EPYC, Intel Xeon).", "r²SCAN+rVV10 single point, 4 runs (107 atoms): 436 to 967 s each on 16 vCPUs (AMD EPYC).", "rev-vdW-DF2 relaxation (107 atoms): 1,037 s on 8 vCPUs (AMD EPYC).", "rev-vdW-DF2 single point (107 atoms): 146 s on 16 vCPUs (AMD EPYC).", "vdW-DF2 relaxation (107 atoms): 1,010 s on 16 vCPUs (AMD EPYC).", "vdW-DF2 single point (107 atoms): 179 s on 16 vCPUs (AMD EPYC)."]}